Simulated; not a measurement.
{"series": "Rh(CH2CHCHCH2)(Cp)* + O* → Rh(CH2CHCCH2)(Cp)* + OH* (Cp is cyclopentadienyl, C5H5) on Rh(211)", "what_changes": "the layer that covers the face", "about": "These values are gathered from the members' own records, and the series may have further members that aren't given here. A pair of members is compared in the methods that have both. The methods disagree on it if two put it in opposite orders, each by more than any stated margin, and it's otherwise too close to tell if one is within that margin. Signs are counted likewise. A percentage is null where the mean size is within the margin. Agreement between methods doesn't show that they're right.", "quantities": [{"quantity": "the top above the reactants, in eV", "methods_and_checks": ["Plane-wave PAW DFT. rev-vdW-DF2 made the structures and vibrations, from starts that learned potentials proposed, and r²SCAN+rVV10, optB88-vdW and RPBE are single points on those structures. optB88-vdW is close kin to rev-vdW-DF2, so their agreement shows little. RPBE has no dispersion, so it binds large fragments too weakly, to the slab and to each other. A star marks what is adsorbed. Energies are electronic, with no zero-point energy unless they say so. PET-MAD ran with D3 dispersion. A covered cell keeps its whole layer, and no barrier to getting through that is counted. Against 15 barriers of small molecules on Ru, Rh, Ir and NiAl, derived from measurements (three are those of functionals that match molecular beams, one of them RPBE), the mean absolute error was 0.41 eV (46% of the mean size) in rev-vdW-DF2, 0.50 (55%) in r²SCAN+rVV10, 0.35 (39%) in optB88-vdW and 0.16 (18%) in RPBE. On average rev-vdW-DF2 put the 7 from the gas 0.56 eV (77%) too low, the 5 splittings on the surface 0.29 eV (31%) too low and the 3 recombinations 0.28 eV (22%) too high. In rev-vdW-DF2, 29 differences between them of over 0.2 eV (0.87 on average) were 58% off, and 86% had the right sign. So rev-vdW-DF2 missed our pass mark (0.2 eV and 25%, with differences under 50% off and 85% right in sign). RPBE met it. Trends between faces are barely tested. No measured case had a halogen, a precursor or a large ligand, or was on Mo or a silicide. That check is of clean faces. Among spectators only two values were checked, water's binding among O on Ru and CO's barrier to burning among O on Rh (with 0.44 of a layer, against the measured 0.5), and the mean absolute error was 0.18 eV (20% of the mean size) in rev-vdW-DF2, 0.33 (37%) in r²SCAN+rVV10, 0.18 (21%) in optB88-vdW and 0.27 (30%) in RPBE. These are too few for a pass."], "members": [{"member": "none", "rev-vdW-DF2": 1.23, "r²SCAN+rVV10": 1.28, "optB88-vdW": 1.33, "RPBE": 1.44}, {"member": "O*, 14 in the cell, or 7.9 a nm²", "note": "Its own record lists doubts. ", "rev-vdW-DF2": 1.58, "r²SCAN+rVV10": 1.59, "optB88-vdW": 1.76, "RPBE": 1.94}], "agreement": {"margin": 0.05, "all methods but RPBE": {"on_each_member's_sign": {"agree": 2, "disagree": 0}, "on_each_pair's_order": {"agree": 1, "disagree": 0}}, "all methods": {"on_each_member's_sign": {"agree": 2, "disagree": 0}, "on_each_pair's_order": {"agree": 1, "disagree": 0}}, "r²SCAN+rVV10 against rev-vdW-DF2": {"on_each_member's_sign": {"agree": 2, "disagree": 0}, "on_each_pair's_order": {"agree": 1, "disagree": 0}, "mean_difference": 0.03, "mean_absolute_difference_as_percent_of_the_mean_size": 2.1, "mean_absolute_difference_in_changes_between_members_as_percent_of_their_mean_size": 11.4}, "optB88-vdW against rev-vdW-DF2": {"on_each_member's_sign": {"agree": 2, "disagree": 0}, "on_each_pair's_order": {"agree": 1, "disagree": 0}, "mean_difference": 0.14, "mean_absolute_difference_as_percent_of_the_mean_size": 10.0, "mean_absolute_difference_in_changes_between_members_as_percent_of_their_mean_size": 22.9}, "RPBE against rev-vdW-DF2": {"on_each_member's_sign": {"agree": 2, "disagree": 0}, "on_each_pair's_order": {"agree": 1, "disagree": 0}, "mean_difference": 0.285, "mean_absolute_difference_as_percent_of_the_mean_size": 20.3, "mean_absolute_difference_in_changes_between_members_as_percent_of_their_mean_size": 42.9}}}]}